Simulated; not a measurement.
{"formula": "KMnF4·H2O", "space_group": "C2/c", "property": "surface energy and band edges", "of": {"face": "(1 0 1)", "termination": "K, with FH at 0.17 Å beneath it as cut"}, "method": {"name": "r²SCAN+U (U = 1.7 eV on Mn) on a slab, with HSE06 for the band edges that are marked so", "program": "dft", "known_error": "Magnets with a gap are untested, and on ten faces of other crystals ionisation energies were on average 0.8 eV too low in r²SCAN and 0.4 eV off in HSE06, and up to 1.7 and 1.1 too low. No slab in those tests had a U."}, "notes": ["The slab was started in the crystal's magnetic order, and no other was tried at the face.", "The band edges are the crystal's own, and leave out the face's states in the gap.", "The moments are sizes, for each element's outermost atoms, however deep those lie. Each is within a sphere whose radius is about 0.4 of its atom's shortest bond, so a change in that bond at the face changes the value by that alone.", "The cut breaks 17.0 K–F (2.79 to 3.22 Å), 3.4 Mn–F (2.13 Å) and 3.4 O–H (0.98 Å) bonds per nm², for the two new faces together.", "In the slab's middle, the orbitals that have a U started from the crystal's own filling. Near its faces they went on from a thinner slab's, which had started from that too. The free atoms were slightly shaken. The outer ions' other fillings weren't searched, and one may lie lower.", "The slab is bare and stoichiometric. A learned potential (PET-OMat) chose its cut and starting positions, from which r²SCAN+U relaxed it, with its middle held. A reconstruction may have been missed.", "The remaining notes are on the crystal's structure and ground state.", "In our tests on five chlorides and bromides, the gap in r²SCAN with a U was up to 1.5 eV too narrow. We have tested no fluoride, whose gap may be several eV too narrow.", "r²SCAN+U can choose the wrong magnetic order, or give one to a crystal that really has none."], "caution": "Some of these results are doubtful; see the notes after them.", "values": {"surface_energy_J_per_m2": 0.33, "ionisation_energy_eV": 6.1, "electron_affinity_eV": 4.1, "ionisation_energy_hse06_eV": 7.14, "electron_affinity_hse06_eV": 3.41, "gap_at_face_eV": 1.64, "filled_surface_states_above_valence_top_eV": 0.36, "tensile_surface_stress_averaged_over_directions_N_per_m": -0.3, "outer_atoms_move_out_from_slab_middle_A": {"K": -0.24}, "moment_within_spheres_of_topmost_atoms_μB": {"Mn": 3.23}, "their_moment_within_spheres_in_the_crystal_μB": {"Mn": 3.26}}, "structure": {"cell": {"a": 13.706, "b": 6.181, "c": 10.332, "beta": 103.42}, "sites": [["K", "8f", 0.0784, 0.2392, 0.4432], ["Mn", "4c", 0.25, 0.25, 0], ["Mn", "4e", 0, 0.7468, 0.25], ["O", "8f", 0.2389, 0.3165, 0.1976], ["H", "8f", 0.1804, 0.4052, 0.2003], ["H", "8f", 0.2035, 0.1059, 0.7496], ["F", "8f", 0.069, 0.4689, 0.6826], ["F", "8f", 0.073, 0.0394, 0.6886], ["F", "8f", 0.1013, 0.2416, 0.9404], ["F", "8f", 0.2476, 0.4642, 0.4643]], "relaxed_in": "r²SCAN+U (U = 1.7 eV on Mn)", "starting_structure": "a measured one from the Crystallography Open Database", "slab": {"atoms": 180, "thickness_A": 18.1, "surface_cell": {"a": 6.18, "b": 18.98, "gamma": 90.0}}}, "ground_state": {"method": "r²SCAN+U", "program": "dft", "energy_above_hull_meV_per_atom": 3, "magnetic_order": "ferrimagnetic"}, "notes_on_the_results": {"notes": ["Relaxing forms new O–H bonds of 0.97 Å in place of severed ones.", "It moves H atoms by up to 1.6 Å, so the values are of a face that has rearranged, and may no longer end as it was cut.", "In HSE06 the crystal and the slab may have their open shells in different states, so its band edges are less sure."]}, "run_times": {"this_property": ["The learned potential PET-OMat, first guess at the structure, which DFT may not use (36 atoms): 13 s on 4 vCPUs (AMD EPYC).", "The learned potential PET-OMat, screening and relaxations of candidate slabs, 6 runs: from 6 s (at most 96 atoms) to 15 min (at most 200 atoms, 11 faces) on 16 vCPUs, summing to 30 min.", "r²SCAN+U relaxation in a fixed cell, 11 runs (spin-polarised): from 87 s (36 atoms, 30 k-points, 6 steps) to 18 min (180 atoms, 6 k-points, cell with vacuum, 7 steps) on 16 vCPUs (Intel Xeon), summing to 69 min.", "r²SCAN+U single point, 15 runs (spin-polarised): from 17 s (36 atoms, 30 k-points) to 8.3 min (180 atoms, 8 k-points, cell with vacuum) on 16 vCPUs, summing to 34 min.", "r²SCAN+U single point with band energies, 5 runs (spin-polarised): from 20 s (36 atoms, 24 k-points, bands at 1 k-point) to 19 min (180 atoms, 8 k-points, bands at 17 k-points, cell with vacuum) on 16 vCPUs, summing to 51 min.", "HSE06 single point with band energies (36 atoms, 24 k-points, bands at 1 k-point, spin-polarised): 84 s on 16 vCPUs (Intel Xeon).", "HSE06 single point, 3 runs (108 atoms, 2 k-points, spin-polarised, cell with vacuum): 36 to 57 min each on 32 vCPUs (Intel Xeon), summing to 2.2 h.", "HSE06 single point, unfinished (108 atoms, 4 k-points, spin-polarised, cell with vacuum): 5.0 h on 32 vCPUs (Intel Xeon).", "Together these used 280 vCPU-hours.", "These runs were for 4 cuts of its faces together."]}}